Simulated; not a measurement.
{"formula": "Ag2PuCl6", "space_group": "P2_1/c", "property": "band gap", "method": {"name": "HSE06, without phonons or spin–orbit coupling", "program": "dft", "known_error": "We have no test on such magnets, and in our tests on four magnetic dioxides of actinides HSE06 missed the measured gap by 0.3 eV on average."}, "notes": ["The least direct gap is taken within one spin.", "HSE06's band edges were sought on its k-mesh, at points where the ground state's bands lie at or near their edges, and where its own levels pointed to a narrower gap. So a place that symmetry doesn't fix is usually taken from those bands, and is only rough.", "HSE06 with spin–orbit coupling isn't set up here for magnets.", "Spin–orbit coupling, which is left out, splits a partly filled f shell, and may change this gap markedly.", "Coordinates of k are in the reciprocal axes of the conventional cell.", "The remaining notes are on the crystal's structure and ground state.", "A partly filled 5f shell has several states in r²SCAN, and a calculation can end in one that is up to 0.1 eV per atom above the lowest, with another gap and another ranking of the magnetic orders.", "r²SCAN puts the filled 5f levels of plutonium too high and the empty ones too low, so the real gap may be much wider than r²SCAN's, as it was by 1.5 to 2 eV in our tests of three dioxides.", "The ground state's two gaps alone don't show whether spin–orbit coupling has inverted the bands.", "r²SCAN+rVV10 can choose the wrong magnetic order, or give one to a crystal that really has none."], "caution": "The crystal's structure or ground state is in some doubt; see the notes after the results.", "structure": {"cell": {"a": 6.617, "b": 6.066, "c": 13.145, "beta": 119.07}, "sites": [["Ag", "4e", 0.3277, 0.0024, 0.8318], ["Pu", "2a", 0, 0, 0], ["Cl", "4e", 0.0007, 0.2534, 0.8388], ["Cl", "4e", 0.3227, 0.7458, 1.0017], ["Cl", "4e", 0.3272, 0.2377, 0.1636]], "relaxed_in": "r²SCAN+rVV10", "starting_structure": "a calculated one from the Alexandria database"}, "values": {"band_gap_eV": 1.41, "gap_type": "indirect", "valence_top_at": "near k = (0.32, 0, −0.28)", "conduction_bottom_at": "zone-boundary point k = (0.5, 0, 0)", "least_direct_gap_eV": 1.46, "least_direct_gap_at": "Γ", "band_gap_with_spin_orbit_eV": null}, "ground_state": {"method": "r²SCAN+rVV10", "program": "dft", "energy_above_hull_meV_per_atom": 10, "band_gap_eV": 0.44, "band_gap_with_spin_orbit_eV": 0.59, "magnetic_order": "ferromagnetic"}, "notes_on_the_results": {"notes": ["At their nearest, the two edges' k-points lie 0.30 Å⁻¹ apart.", "Both edges belong to the majority spin.", "The remaining notes are on the crystal's structure and ground state.", "The crystal's relaxation moved far from the starting structure.", "The ground state's moments on plutonium are the spins alone, without the orbital moments that spin–orbit coupling brings. The real moments on plutonium, and their order, may be quite different, or they may vanish."]}, "run_times": {"this_property": ["HSE06 single point with band energies, 2 runs (18 atoms, 18 k-points, bands at 9 k-points, spin-polarised): 13 to 15 min each on 16 vCPUs (Intel Xeon).", "PBEsol+U single point, 2 runs (18 atoms, 8 k-points, spin-polarised): 26 to 39 s each on 4 vCPUs (Intel Xeon).", "PBEsol+U search for the lowest filling of the orbitals (18 atoms, 8 k-points, spin-polarised, light settings): 4.0 min on 4 vCPUs (AMD EPYC).", "Together these used 7.9 vCPU-hours."]}}